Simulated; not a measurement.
{"formula": "Ba2TiO4", "space_group": "P2_1/c", "property": "vacancy", "of": {"defect": "O vacancy", "site": ["O", "4e", 0.2791, 0.0091, 0.5655], "charge": 0}, "method": {"name": "r²SCAN supercell, relaxed in a fixed cell", "program": "dft", "known_error": "In 25 pure metals the vacancy's energy was 0.3 eV from the measured one on average and up to 1.1 eV off, and O's in twelve oxides 0.8 eV and up to 1.9; no alloy or metallic compound was checked, and of magnetic compounds only two oxides, whose O vacancies were 0.3 and 0.9 eV too high."}, "notes": ["It is in a supercell of 112 atoms that repeats every 13.1 Å.", "In the compound the chemical potential of O is at most its element's, and wherever it is lower, the vacancy costs less by as much.", "Only the neutral defect was calculated, though in a crystal with a gap a charged one may cost less.", "An element's sites are numbered in the order in which the structure lists them.", "The remaining notes are on the crystal's structure and ground state.", "In a wide-gap oxide of Ti, V, Nb, Ta, Mo or W, the gap in r²SCAN is typically 0 to 15% below the measured edge of absorption, by our tests."], "structure": {"cell": {"a": 6.148, "b": 7.682, "c": 11.873, "beta": 117.45}, "sites": [["Ba", "4e", 0.0251, -0.0011, 0.3007], ["Ba", "4e", 0.3069, 0.1594, 0.0743], ["Ti", "4e", 0.3434, 0.72, 0.0828], ["O", "4e", 0.1424, 0.6755, 0.6375], ["O", "4e", 0.2591, 0.6813, 0.4281], ["O", "4e", 0.2791, 0.0091, 0.5655], ["O", "4e", 0.3336, 0.2397, 0.8116]], "relaxed_in": "r²SCAN", "starting_structure": "a measured one from the Crystallography Open Database"}, "values": {"formation_energy_with_its_atom_put_in_its_element_eV": 6.31, "the_same_with_no_atom_moved_eV": 6.51, "element_as": "O₂ molecules", "change_of_net_moment_muB": 0.0}, "ground_state": {"method": "r²SCAN", "program": "dft", "energy_above_hull_meV_per_atom": 0, "magnetic_order": "none"}, "notes_on_the_results": {"notes": ["Of the sites that DFT relaxed, the cheapest is O3.", "Relaxing moves the nearest atom, Ti, by 0.15 Å outwards.", "The crystal's gap in r²SCAN is 4.80 eV, and the vacancy leaves 2.0 electrons in it, about 3.2 eV above the valence band.", "A learned potential (PET-OMat) gave DFT its first guesses, and found no other low minimum by pushing the atoms around this vacancy. Also relaxed: O2, 0.04 eV higher (its largest move is O's 0.19 Å and its highest filled level lies about 2.9 eV above the valence band); O1, 0.05 eV higher (its largest move is O's 0.14 Å and its highest filled level lies about 3.0 eV above the valence band); O4, 0.06 eV higher (its largest move is Ti's 0.11 Å and its highest filled level lies about 3.0 eV above the valence band)."]}, "run_times": {"this_property": ["The learned potential PET-OMat, relaxations of a supercell with a vacancy (111 atoms, 4 defect positions): 1.7 min on 16 vCPUs (AMD EPYC).", "r²SCAN relaxation in a fixed cell, 5 runs (4 k-points): from 34 s (112 atoms, 4 steps) to 64 s (111 atoms, 7 steps) on 16 vCPUs (AMD EPYC), summing to 4.5 min.", "r²SCAN single point, 16 runs (111 atoms): from 21 s (4 k-points) to 89 s (4 k-points, spin-polarised) on 16 vCPUs, summing to 15 min.", "r²SCAN single point, 2 runs (28 atoms): 14 s (16 k-points) and 19 s (32 k-points) on 4 vCPUs (AMD EPYC).", "Together these used 5.6 vCPU-hours.", "Its runs, timed or not, include those on the perfect crystal, but not any shared ones behind its element's energy."]}}